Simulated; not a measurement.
{"formula": "CaCu2AlSi", "space_group": "Imm2", "property": "Bader charges", "method": {"name": "r²SCAN, with Bader's analysis of the density", "program": "our DFT code", "known_error": "In our tests on over 100 crystals, our DFT code's and VASP's mean charges of an element differed by 0.01 e in the median, and by about 0.3 e at most, in perchlorates, where our DFT code's match a calculation with all the electrons."}, "notes": ["Sites are numbered by element in the order of the structure's list, and are given only where an element's atoms differ by 0.05 e or more.", "A Bader charge is not an oxidation state: in a salt it's usually smaller, and in an alloy it also counts how the atoms share the space.", "Our own script averages the atoms' charges, and gives any maximum of the density on a bond between two like atoms of a non-metal or metalloid to those atoms.", "Electrons between the atoms, as in an electride, count as an atom's unless the density has a maximum there."], "values": {"mean_charges_e": {"Ca": 1.38, "Cu": -0.74, "Al": 1.47, "Si": -1.37}, "charges_of_unlike_sites_e": {"Cu1": -1.1, "Cu2": -0.39}, "mean_basin_volumes_Å3": {"Ca": 13.3, "Cu": 18.6, "Al": 9.8, "Si": 24.3}}, "structure": {"cell": {"a": 4, "b": 4.016, "c": 10.533}, "sites": [["Ca", "2a", 0, 0, 0], ["Cu", "2a", 0, 0, 0.3891], ["Cu", "2b", 0, 0.5, 0.7383], ["Al", "2b", 0, 0.5, 0.2532], ["Si", "2a", 0, 0, 0.6112]], "relaxed_in": "r²SCAN", "starting_structure": "a calculated one from the Alexandria database"}, "ground_state": {"method": "r²SCAN", "program": "our DFT code", "energy_above_hull_meV_per_atom": 69, "magnetic_order": "none"}, "run_times": {"this_property": ["Our DFT code, r²SCAN single point with Bader charges (5 atoms, 1,125 k-points): 28 s on 4 vCPUs (AMD EPYC)."]}}